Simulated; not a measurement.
{"formula": "MnPdAs2", "space_group": "Pmn2_1", "property": "plasma frequency and Fermi velocity", "method": {"name": "r²SCAN", "program": "The DFT code and BoltzTraP2 26.3.1", "known_error": "In our tests on 28 metals, its plasma frequencies missed the measured ones by 13% in the median and were mostly too high, most of all in the magnets Fe and FeSn, at 1.7 and 2.6 times the measured."}, "notes": ["BoltzTraP2 interpolated the bands from 644 irreducible k-points. The sums over the Fermi surface are at 300 K, without spin–orbit coupling. The plasma frequency is Drude's, unscreened. All electrons are taken to have one mean free path λ, which isn't calculated. Correlations that make electrons heavier are left out.", "These are the figures of the magnetic order that is given, and can change much with that order.", "The remaining notes are on the crystal's structure and ground state.", "r²SCAN can give a metal moments that are too large, or that the real one lacks, and can choose the wrong order."], "structure": {"cell": {"a": 3.783, "b": 5.625, "c": 6.512}, "sites": [["Mn", "2a", 0, 0.2408, 0], ["Pd", "2a", 0, 0.7403, 0.048], ["As", "2a", 0, 0.0304, 0.3549], ["As", "2a", 0, 0.5241, 0.6931]], "relaxed_in": "r²SCAN", "starting_structure": "a calculated one from the Open Quantum Materials Database"}, "values": {"plasma_frequency_eV": 4.8, "rms_fermi_velocity_1e5_m_per_s": 5.86, "resistivity_times_mean_free_path_1e-16_ohm_m2": 13.7, "lowest_plasma_frequency_eV": 4.73, "highest_plasma_frequency_eV": 4.86, "resistivity_times_mean_free_path_along_best_axis_1e-16_ohm_m2": 13.3, "resistivity_times_mean_free_path_along_worst_axis_1e-16_ohm_m2": 14.3, "spin_polarisation_of_current_percent": 39}, "ground_state": {"method": "r²SCAN", "program": "dft", "energy_above_hull_meV_per_atom": 54, "magnetic_order": "ferromagnetic"}, "notes_on_the_results": {"notes": ["The plasma frequency is 4.86 eV along a, 4.82 along b and 4.73 along c, with a root mean square of 4.80.", "The resistivity times λ is 13.3 × 10⁻¹⁶ Ω m² along a, 13.6 along b and 14.3 along c, with a harmonic mean of 13.7.", "The mean plasma frequency is 4.01 eV for the majority spin and 2.65 eV for the minority spin, which add in squares. In these sums the two spins have 0.24 and 0.21 states per eV and atom, with root-mean-square velocities of 6.67 and 4.75 × 10⁵ m/s. With one relaxation time, the current's spin polarisation is 39%, in favour of the majority spin."]}, "run_times": {"this_property": ["r²SCAN single point with band energies, 5 runs (8 atoms, 720 k-points, spin-polarised): from 27 s (bands at 252 k-points) to 53 s (bands at 644 k-points) on 16 vCPUs (AMD EPYC), summing to 3.4 min.", "BoltzTraP2, band interpolation and Boltzmann transport, 3 runs (8 atoms): from 10 s (11 bands, 100 irreducible k-points) to 15 s (12 bands, 252 irreducible k-points) on 4 vCPUs (AMD EPYC), summing to 39 s.", "Together these used 58 vCPU-minutes."]}}